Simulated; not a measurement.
{"formula": "Sn3GeO5", "space_group": "P2_1", "property": "barrier to an ion's migration", "of": {"ion": "Sn", "charge": 2, "mechanism": "interstitial", "path": "the easiest"}, "method": {"name": "HSE06 in a supercell, on paths from nudged elastic bands in the learned potential PET-OMat", "program": "The DFT code, with UPET 0.3.1 and ASE 3.30 for the paths", "known_error": "In our tests on 21 barriers of charged defects in insulators, nearly all of them vacancies, HSE06 missed the measured one by 0.16 eV on average and was too low in 17, where r²SCAN missed by 0.13 eV."}, "notes": ["The barrier is the least energy, above the lowest form of one isolated interstitial, at which the hops that were found join into an endless path. The energy to make the interstitial, its binding to other defects, and zero-point motion are left out.", "The potential's own figures and the hops' lengths come from structures that the learned potential PET-OMat relaxed and DFT didn't. The potential was trained on PBE, and has no notion of charge.", "HSE06 samples the supercell's whole zone with one special k-point.", "The limiting hop is that of DFT's path, and needn't be the one that sets the potential's own barrier.", "Within one search, any second potential only recalculates the energies, with no atom moved, and its figures aren't given here.", "An element's sites are numbered in the order in which the structure lists them.", "The search follows a limited number of forms and hops, and can miss a lower path.", "Fixed settings of the search for hops, unless a run says otherwise: BFGS relaxes the defect's forms to 0.015 eV/Å or for 150 steps, whichever comes first. Each hop is first relaxed halfway along, in up to 5 of the roomiest ways past the atoms in between. Only hops that may bear on a barrier, and a few more, get a band, by one of those ways. Another way gets one only if its middle lies below that band's top, so a lower way can be missed. A band starts with 5 to 9 images between its ends, and has springs of 1 eV/Å² and the improved tangent. FIRE moves it to 0.3 eV/Å or for 25 steps, and then, with its top image climbing and looser limits for the others, to 0.04 eV/Å or for 80 steps. A band that passes a resting place is split there. A top image that hasn't settled is then moved on its own, by BFGS. A hop is given up if its ends relax to other places, if over 0.12 eV/Å is left on its top image, or if an atom jumps over 2.2 Å between images. In a larger cell BFGS relaxes each form and saddle to 0.01 eV/Å or for 110 steps, with a saddle kept from moving along its unstable mode, or along its band if none is found. It counts as lost there if its fastest atom's distance to one of its 4 nearest neighbours changes by over 0.3 Å. Any band still running 120 minutes into the search is stopped, and so is any relaxation at 180 minutes.", "Fixed settings of the denser bands in PET-OMat: up to 12 hops that still have no saddle, and may decide the easiest path or the barrier that was asked for, get such bands from two starts, and keep the lower. Those have 7 to 35 images between their ends, whatever number the run has set, and springs of 5 eV/Å². FIRE moves them whole for up to 250 steps, and only then do their top images climb, by BFGS. They are given up 220 minutes into the search, and in this potential the search's other two limits on time are 180 minutes longer than usual.", "Fixed settings of DFT's correction of a hop: it takes up to 10 quasi-Newton steps, which start from the potential's force constants and move no atom over 0.2 Å. They end once the next is predicted to change the energy by under 0.02 eV, or 0.06 after the last that is allowed, and that change is added. A saddle whose first forces reach 0.15 eV/Å (rms) is also tested by a step off it, if any step is left. HSE06 takes its own such steps after the semilocal functional's, from that one's geometry and force constants wherever it has settled the cell.", "The values leave out spin–orbit coupling.", "The remaining notes are on the crystal's structure and ground state.", "The gap in r²SCAN is typically 20 to 30% too narrow, by our tests."], "values": {"barrier_eV": 0.29, "path_crosses_the_crystal": "along [1 0 −1]", "hops_calculated_in_DFT": [{"between": "form A and form B", "atoms_move_by_Å": [1.73, 1.22], "saddle_above_the_lowest_form_eV": 0.28}, {"between": "form A and form B", "atoms_move_by_Å": [2.4, 2.17, 1.25], "saddle_above_the_lowest_form_eV": 0.29}], "energy_above_the_lowest_form_eV": {"form A": 0.0, "form B": 0.21, "form C": 0.32}, "neighbours_of_the_ion_that_moves_farthest": {"at_the_limiting_saddle": "2 O at 2.08 to 2.38 Å, 2 more O at 2.58 to 2.90 Å and 1 Ge at 2.93 Å", "nearest_other_atom_there": "Sn at 2.89 Å", "nearest_O_there_had_they_not_moved": "1.79 to 2.48 Å", "nearest_O_when_it_is_on_its_lattice_site": "4 at 2.11 to 2.39 Å"}, "by_the_learned_potential_alone": {"barrier_without_size_correction_eV": 0.51, "energies_along_the_limiting_hop_without_size_correction_eV": [0.0, 0.07, 0.2, 0.33, 0.41, 0.5, 0.46], "limiting_hop_bows_by_Å": 0.5}}, "structure": {"cell": {"a": 5.392, "b": 10.031, "c": 5.498, "beta": 93.49}, "sites": [["Sn", "2a", 0.0002, 0, 0.0042], ["Sn", "2a", 0.0592, 0.7475, 0.5074], ["Sn", "2a", 0.4724, 0.2474, 0.0554], ["Ge", "2a", 0.4535, 0.0237, 0.5594], ["O", "2a", 0.1711, 0.6674, 0.8574], ["O", "2a", 0.2388, 0.5762, 0.3614], ["O", "2a", 0.2818, 0.0888, 0.799], ["O", "2a", 0.3212, 0.094, 0.2869], ["O", "2a", 0.4235, 0.8492, 0.5583]], "relaxed_in": "r²SCAN", "starting_structure": "a calculated one from the Open Quantum Materials Database"}, "ground_state": {"method": "r²SCAN", "program": "dft", "energy_above_hull_meV_per_atom": 90, "magnetic_order": "none"}, "notes_on_the_results": {"notes": ["The supercell has 72 atoms and repeats every 11.0 Å, with the crystal's lattice held. The interstitial is made by adding Sn²⁺, against a uniform background charge, so no polaron goes with it. The lattice is r²SCAN's, and HSE06's own could give another barrier. PET-MAD was tried first, but didn't reach the saddle of a hop that might decide the barrier. The potential has no notion of charge, so its own energies may be those of another charge.", "As the potential relaxes it in this supercell, without DFT, the interstitial can rest in several forms. Form A is a pair of Sn atoms 2.89 Å apart, in place of one on a site of Sn2. Form B, which is 0.46 eV higher, is at (0.30, 0.86, 0.24), with 2 O at 2.15 to 2.27 Å, 1 more O at 2.90 Å, 1 Ge at 2.92 Å and 3 Sn at 2.88 to 2.94 Å. Form C, which is 0.64 eV higher, is at (0.31, 0.35, 0.71), with 2 O at 2.30 to 2.34 Å, 2 Ge at 2.91 to 3.37 Å and 3 Sn at 2.86 to 3.01 Å. Form D, which is 0.67 eV higher, is a pair of Sn atoms 2.85 Å apart, in place of one on a site of Sn1.", "The barrier isn't corrected for the strain between the defect and its periodic copies, which is often worth 0.1 eV. The potential's correction, from a cell of 288 atoms (18.0 Å), wasn't applied, since the potential misses HSE06's energy for a form or saddle here by over 0.2 eV. With the larger cell's energies, the potential's own barrier would go from 0.51 to 0.31 eV. No elastic band was run there, and its forms and saddles were only relaxed again, so one of them may have turned into another. By a sum over point charges, the charge's interaction with its copies makes the barrier too low by about 0.7 eV divided by the static permittivity, which wasn't calculated.", "For comparison, r²SCAN by the DFT code puts the limiting saddle 0.31 eV above the same form of the interstitial, in the same supercell, where HSE06 has 0.29.", "On the interstitial as r²SCAN had relaxed it, HSE06 found forces of 0.13 eV/Å (rms), and took 1 step, which moved atoms by up to 0.04 Å. On the saddle as r²SCAN had relaxed it, HSE06 found forces of 0.13 eV/Å (rms), and took 1 step, which moved atoms by up to 0.04 Å.", "Of 40 candidate hops, the potential has a finished band for 29. The search dropped 4 of the 40 beforehand, for lying over about 5 eV halfway or for sliding to another resting place. With no correction for the cell's size, it has the limiting hop's top at 0.50 eV. The lowest hops that this calculation left to the potential are one from form B to form D, of 1.17 Å in the ac plane, with its top at 0.67 eV; one from form A to form D, in which 4 atoms move, but not in step, by 2.38, 2.17, 1.25 and 1.17 Å, at 0.68 eV; one from form A to form C, in which 3 atoms move together, by 2.89, 2.82 and 1.25 Å, at 0.89 eV. Those with no finished band include one from form D to form D, in which 3 atoms move, by 3.01, 1.89 and 1.17 Å, whose roughly relaxed middle lies at 0.82 eV (though its saddle is probably over 1.09)."]}, "run_times": {"this_property": ["HSE06 single point, 11 runs: from 17 s (18 atoms, 18 k-points) to 2.8 min (73 atoms, 1 k-point, charged cell) on 16 vCPUs, summing to 17 min.", "The learned potential PET-MAD, relaxations and nudged elastic bands for an interstitial's hops, then single points of the smaller cell in PET-OMat (73 atoms, at least 11 paths, minima and saddles relaxed again with 289 atoms): 62 min on 16 vCPUs (Intel Xeon).", "The learned potential PET-OMat, relaxations and nudged elastic bands for an interstitial's hops, then single points of the smaller cell in PET-MAD (73 atoms, at least 29 paths, minima and saddles relaxed again with 289 atoms): 2.7 h on 16 vCPUs (AMD EPYC).", "The learned potential PET-OMat, finite-difference Hessian to precondition DFT's steps, 5 runs (73 atoms): 55 to 60 s each on 4 vCPUs (AMD EPYC), summing to 4.8 min.", "r²SCAN single point, 30 runs (73 atoms, 1 k-point, charged cell): 13 to 59 s each on 4 vCPUs, summing to 21 min.", "Together these used 66 vCPU-hours."]}}